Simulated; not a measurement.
{"material": "amorphous SiO₂/largely crystalline HfO₂ with an oxide layer of 50% Ca and 50% Ga", "family": "dipole layers between amorphous silica and largely crystalline hafnia", "design": {"dopant": "Ca", "codopant": "Ga", "share": 50}, "added_cations_1e14_per_cm2": {"Ca": 3.63, "Ga": 3.63}, "method": "Learned potentials made this structure. NEP89 quenched the two films, and PET-MAD relaxed them, and then, with every mass set to 25 u, melted the middle of the stack at 5000 K, held it at 3200 K for 4.5 ps, cooled it to 1400 K in 9 ps and then to 100 K, and relaxed it. r²SCAN at 500 eV (PAW, Γ point, dipole correction) then relaxed it for up to 12 steps, towards 0.12 eV/Å. Atoms tagged 0 stayed where the potentials put them, and those tagged 2 moved as one body. The undoped stacks' and crystalline oxides' values were calculated beforehand in the DFT code, with the same PAW files. A threshold shift is the vacuum step of a blank, which is the same stack with a layer of HfO₂, less this stack's.", "check_against_measurements": "This method missed its check: for six elements, differences between mean shifts were 0.32 V off, where 0.25 was allowed and predicting no change gives 0.44. That supports a large change's direction, and not its size. The other quantities are unchecked. No measured shift was compared for Ca. No measured shift was compared for Ga.", "limits": "There is no silicon channel, gate metal or fixed charge, and the layer was put at the interface by hand. The potentials have no explicit long-range electrostatics. PET-MAD's energies favour large dipoles more than r²SCAN's do, so it probably exaggerates differences between layers. The slab's free faces can set its gap. The melt's height is fixed by an assumed volume for each oxide, which the added thickness mostly repeats.", "note": "This is one small glass. Its step scatters from glass to glass by 0.6 to 1.2 V, depending on the layer, so only the mean of many is a prediction. A state's shares are as the DFT code divides it among the atoms, and another division would give other shares.", "zero_of_the_shifts": "The blank only adds HfO₂ to HfO₂, which should shift nothing, yet its vacuum step lies 0.26 ± 0.05 V from that of the stack with no layer, for an unknown cause. So the zero of these shifts is unsure by about that much, and those from the blank were mostly more negative than the measured ones.", "threshold_shift_of_all_cells_V": {"mean": -0.454, "standard_error": 0.081, "cells": 127, "mean_from_the_stack_with_no_layer": -0.193}, "r2SCAN": {"vacuum_step_hafnia_less_silica_eV": -1.604, "slab_gap_eV": 4.071, "highest_filled_state_shares": {"Si": 0.04, "O": 0.95, "Hf": 0.0, "Ca": 0.0, "Ga": 0.0}, "lowest_empty_state_shares": {"Si": 0.0, "O": 0.5, "Hf": 0.44, "Ca": 0.01, "Ga": 0.05}, "threshold_shift_V": -0.023, "largest_force_left_eV_per_angstrom": 0.103, "dopants": {"Ca": {"effective_coordination_number": 5.03, "oxygen_bond_angstrom": 2.373, "share_of_its_oxygens_on_Si": 0.56, "share_of_its_oxygens_on_Hf": 0.39}, "Ga": {"effective_coordination_number": 4.12, "oxygen_bond_angstrom": 1.878, "share_of_its_oxygens_on_Si": 0.25, "share_of_its_oxygens_on_Hf": 0.75}}, "Si_O_Si_bridges": 46, "oxygens_on_one_Si": 6, "O_O_bonds": 0}, "structure_from_the_learned_potentials": {"cell_angstrom": [10.5, 10.5, 29.0], "elements": "Si Si O O Si O O Si O Si Si Si O O O O Si Si O O O O Si O O O O O Si O Si O O O O O Si O Si O Si O O O O O O O O O Si O Si Si Si Si O Si O O O O O Si Si O O O O O O Si O O O O O O Hf O O O O O Hf O O Hf O Hf O O Hf O O O Hf Hf O Hf Hf O O Hf O O O O Hf Hf O Hf Hf Hf O O O O Hf O O O O O O O Hf O Hf Hf O O Hf O O O O Hf Hf Hf O Hf O O O O O O Ca Ga O Ga Ca O O Ca Ga Ga Ca O O O", "tags": "100111101110010111010010101001011010100111000111111010001110000100111010112212212112222221111121121222211212222121211112221111112122212121211122111111111111111111", "positions_angstrom": [[6.881, 3.826, 13.802], [10.06, 7.42, 6.45], [2.42, 7.739, 7.589], [3.644, 7.974, 9.9], [8.642, 8.491, 12.922], [0.738, 3.416, 9.676], [6.303, 4.533, 10.775], [6.4, 3.985, 6.997], [5.673, 10.087, 10.706], [3.374, 1.534, 11.999], [8.375, 1.842, 12.072], [7.18, 6.887, 6.144], [9.618, 8.591, 7.502], [4.453, 0.476, 12.542], [2.889, 2.609, 8.513], [0.876, 9.688, 10.247], [10.121, 3.468, 10.8], [7.564, 4.535, 9.782], [6.654, 5.325, 6.054], [10.234, 4.859, 11.622], [2.307, 5.9, 5.793], [6.117, 7.909, 5.413], [4.782, 4.438, 11.537], [0.992, 3.598, 6.987], [4.03, 4.421, 10.087], [8.722, 7.001, 5.584], [0.017, 7.266, 10.596], [6.251, 1.048, 8.561], [8.091, 9.01, 7.867], [5.511, 4.527, 13.176], [3.432, 8.661, 8.439], [2.527, 1.09, 10.664], [2.246, 1.568, 13.199], [0.709, 1.144, 8.434], [8.672, 3.4, 10.118], [4.889, 4.062, 7.566], [9.451, 6.22, 11.19], [2.571, 5.163, 8.267], [4.986, 8.916, 6.038], [2.129, 7.998, 11.978], [1.744, 0.309, 9.466], [10.149, 9.101, 12.466], [0.806, 8.001, 5.546], [0.138, 6.085, 7.211], [6.625, 2.439, 6.416], [7.258, 8.923, 12.215], [7.669, 1.18, 10.819], [8.756, 6.897, 12.498], [10.009, 2.152, 11.804], [8.333, 5.946, 10.067], [3.641, 7.54, 11.466], [2.778, 10.134, 8.432], [0.73, 8.505, 11.316], [1.266, 2.675, 8.322], [3.678, 4.028, 8.633], [6.469, 0.862, 6.936], [4.134, 6.032, 11.866], [5.624, 9.774, 12.361], [7.749, 3.223, 12.571], [7.447, 4.266, 8.196], [7.717, 10.283, 6.88], [4.834, 8.659, 7.645], [3.55, 8.438, 5.352], [6.844, 0.211, 9.839], [1.484, 5.181, 7.041], [7.299, 7.582, 7.63], [4.109, 2.964, 11.958], [7.88, 9.551, 9.357], [8.452, 8.498, 14.522], [5.354, 0.035, 6.011], [4.741, 8.37, 12.333], [2.321, 7.546, 5.974], [6.403, 0.324, 16.416], [8.517, 9.754, 18.097], [3.644, 4.3, 23.597], [6.089, 7.794, 23.645], [7.972, 0.804, 20.055], [6.409, 6.042, 21.833], [7.526, 0.794, 22.113], [5.305, 1.971, 18.658], [3.688, 6.039, 21.636], [10.087, 4.637, 19.14], [2.488, 7.754, 19.987], [8.943, 9.542, 21.636], [7.526, 4.293, 22.119], [8.897, 7.794, 23.593], [3.643, 0.795, 23.588], [2.277, 7.791, 22.114], [6.084, 0.79, 23.638], [1.873, 9.543, 16.423], [2.856, 0.618, 19.927], [2.751, 5.402, 17.433], [9.012, 8.549, 16.441], [0.143, 3.432, 16.459], [8.89, 0.796, 23.589], [6.057, 9.977, 14.042], [6.844, 0.639, 18.324], [10.191, 6.042, 23.222], [0.433, 8.434, 15.723], [2.278, 4.293, 22.119], [4.942, 9.54, 23.216], [6.408, 2.544, 21.83], [1.163, 9.543, 21.835], [10.485, 1.496, 17.056], [1.289, 0.887, 15.63], [6.088, 4.289, 23.648], [2.159, 2.363, 17.904], [8.936, 2.547, 21.636], [4.94, 6.041, 23.224], [2.274, 0.794, 22.117], [3.687, 2.55, 21.638], [9.317, 6.482, 19.466], [7.529, 7.792, 22.118], [3.286, 5.914, 19.342], [1.158, 6.042, 21.827], [9.085, 6.8, 17.437], [8.034, 2.557, 17.997], [10.362, 8.078, 19.679], [9.211, 2.981, 19.638], [8.895, 4.3, 23.594], [3.69, 9.54, 21.632], [1.157, 2.543, 21.827], [0.68, 10.084, 17.885], [7.62, 7.543, 19.897], [4.805, 7.207, 19.048], [3.516, 8.99, 17.447], [9.749, 9.967, 19.616], [5.685, 9.685, 19.081], [10.19, 9.541, 23.223], [6.309, 3.795, 18.59], [0.839, 7.79, 23.644], [0.833, 0.794, 23.646], [4.939, 2.542, 23.223], [6.685, 2.608, 14.85], [0.838, 4.29, 23.644], [7.606, 4.32, 20.007], [3.646, 7.793, 23.587], [3.715, 9.263, 19.451], [10.188, 2.543, 23.221], [5.188, 9.145, 15.718], [3.537, 10.38, 15.324], [3.372, 2.553, 19.448], [6.413, 9.541, 21.825], [8.936, 6.044, 21.636], [9.115, 0.648, 15.851], [10.362, 1.439, 19.168], [4.859, 7.368, 15.005], [6.788, 8.216, 16.83], [6.251, 6.764, 13.296], [7.365, 0.876, 14.901], [4.61, 4.339, 19.367], [1.948, 3.848, 16.813], [8.634, 4.769, 16.357], [3.18, 3.323, 15.482], [7.565, 5.115, 14.468], [4.58, 5.258, 15.766], [6.403, 7.931, 18.593], [2.957, 1.605, 14.918], [0.165, 0.646, 13.641], [8.422, 0.807, 13.309], [6.411, 4.912, 17.078], [2.276, 4.219, 20.052]]}, "structure_after_r2SCAN": {"cell_angstrom": [10.5, 10.5, 29.0], "elements": "Si Si O O Si O O Si O Si Si Si O O O O Si Si O O O O Si O O O O O Si O Si O O O O O Si O Si O Si O O O O O O O O O Si O Si Si Si Si O Si O O O O O Si Si O O O O O O Si O O O O O O Hf O O O O O Hf O O Hf O Hf O O Hf O O O Hf Hf O Hf Hf O O Hf O O O O Hf Hf O Hf Hf Hf O O O O Hf O O O O O O O Hf O Hf Hf O O Hf O O O O Hf Hf Hf O Hf O O O O O O Ca Ga O Ga Ca O O Ca Ga Ga Ca O O O", "tags": "100111101110010111010010101001011010100111000111111010001110000100111010112212212112222221111121121222211212222121211112221111112122212121211122111111111111111111", "positions_angstrom": [[6.855, 3.832, 13.807], [10.06, 7.42, 6.45], [2.42, 7.739, 7.589], [3.636, 7.994, 9.909], [8.605, 8.485, 12.931], [0.728, 3.411, 9.68], [6.298, 4.535, 10.787], [6.4, 3.985, 6.997], [5.66, 10.081, 10.709], [3.343, 1.565, 12.01], [8.353, 1.846, 12.079], [7.18, 6.887, 6.144], [9.618, 8.591, 7.502], [4.491, 0.566, 12.538], [2.889, 2.609, 8.513], [0.865, 9.694, 10.253], [10.104, 3.467, 10.802], [7.55, 4.54, 9.783], [6.654, 5.325, 6.054], [10.208, 4.863, 11.622], [2.307, 5.9, 5.793], [6.117, 7.909, 5.413], [4.758, 4.465, 11.542], [0.992, 3.598, 6.987], [4.05, 4.452, 10.07], [8.722, 7.001, 5.584], [-0.009, 7.278, 10.599], [6.251, 1.048, 8.561], [8.091, 9.01, 7.867], [5.487, 4.526, 13.173], [3.432, 8.661, 8.439], [2.519, 1.09, 10.668], [2.211, 1.538, 13.21], [0.709, 1.144, 8.434], [8.656, 3.403, 10.121], [4.889, 4.062, 7.566], [9.429, 6.224, 11.184], [2.571, 5.163, 8.267], [4.986, 8.916, 6.038], [2.097, 8.009, 11.987], [1.74, 0.308, 9.468], [10.116, 9.1, 12.478], [0.806, 8.001, 5.546], [0.138, 6.085, 7.211], [6.625, 2.439, 6.416], [7.223, 8.933, 12.237], [7.656, 1.18, 10.822], [8.721, 6.9, 12.482], [9.985, 2.158, 11.813], [8.325, 5.949, 10.051], [3.616, 7.574, 11.476], [2.778, 10.134, 8.432], [0.699, 8.517, 11.323], [1.266, 2.675, 8.322], [3.678, 4.028, 8.633], [6.469, 0.862, 6.936], [4.131, 6.069, 11.864], [5.602, 9.801, 12.377], [7.718, 3.222, 12.579], [7.447, 4.266, 8.196], [7.717, 10.283, 6.88], [4.834, 8.659, 7.645], [3.55, 8.438, 5.352], [6.832, 0.206, 9.845], [1.484, 5.181, 7.041], [7.299, 7.582, 7.63], [3.993, 3.034, 11.963], [7.873, 9.55, 9.357], [8.409, 8.465, 14.53], [5.354, 0.035, 6.011], [4.68, 8.422, 12.367], [2.321, 7.546, 5.974], [6.376, 0.315, 16.442], [8.51, 9.74, 18.116], [3.616, 4.247, 23.632], [6.062, 7.741, 23.679], [7.943, 0.76, 20.086], [6.381, 5.989, 21.867], [7.498, 0.741, 22.147], [5.277, 1.945, 18.691], [3.66, 5.986, 21.671], [10.05, 4.607, 19.183], [2.457, 7.708, 20.022], [8.915, 9.489, 21.67], [7.499, 4.24, 22.153], [8.869, 7.742, 23.628], [3.615, 0.742, 23.622], [2.25, 7.738, 22.149], [6.057, 0.737, 23.672], [1.833, 9.532, 16.448], [2.828, 0.575, 19.968], [2.728, 5.362, 17.476], [8.944, 8.522, 16.459], [0.098, 3.396, 16.516], [8.863, 0.743, 23.624], [6.018, 9.986, 14.063], [6.813, 0.608, 18.356], [10.163, 5.989, 23.256], [0.37, 8.438, 15.775], [2.25, 4.24, 22.153], [4.915, 9.487, 23.251], [6.38, 2.491, 21.865], [1.135, 9.49, 21.869], [10.434, 1.462, 17.085], [1.245, 0.875, 15.655], [6.06, 4.236, 23.683], [2.158, 2.33, 17.931], [8.909, 2.494, 21.671], [4.912, 5.988, 23.259], [2.247, 0.741, 22.152], [3.66, 2.497, 21.672], [9.274, 6.451, 19.48], [7.501, 7.739, 22.153], [3.26, 5.864, 19.392], [1.131, 5.989, 21.862], [9.029, 6.771, 17.458], [7.985, 2.523, 18.031], [10.321, 8.038, 19.711], [9.168, 2.951, 19.673], [8.867, 4.247, 23.629], [3.663, 9.487, 21.666], [1.13, 2.49, 21.862], [0.687, 10.073, 17.936], [7.578, 7.502, 19.927], [4.761, 7.194, 19.103], [3.488, 8.972, 17.458], [9.724, 9.936, 19.646], [5.649, 9.662, 19.113], [10.162, 9.488, 23.258], [6.271, 3.768, 18.612], [0.812, 7.737, 23.679], [0.806, 0.741, 23.68], [4.912, 2.49, 23.258], [6.67, 2.621, 14.869], [0.81, 4.237, 23.679], [7.562, 4.278, 20.04], [3.619, 7.74, 23.621], [3.676, 9.215, 19.476], [10.161, 2.49, 23.256], [5.145, 9.149, 15.751], [3.498, 10.378, 15.344], [3.361, 2.502, 19.481], [6.386, 9.488, 21.859], [8.909, 5.991, 21.67], [9.073, 0.618, 15.86], [10.317, 1.419, 19.193], [4.834, 7.377, 15.026], [6.739, 8.218, 16.873], [6.206, 6.782, 13.299], [7.32, 0.87, 14.912], [4.598, 4.308, 19.438], [1.909, 3.815, 16.856], [8.573, 4.732, 16.369], [3.119, 3.314, 15.5], [7.542, 5.122, 14.468], [4.516, 5.261, 15.782], [6.358, 7.902, 18.629], [2.916, 1.597, 14.933], [0.116, 0.647, 13.673], [8.389, 0.814, 13.32], [6.343, 4.892, 17.104], [2.254, 4.169, 20.086]]}, "run_times": ["melt and quench of 2 cells with the learned potential PET-MAD, 64 runs (162 atoms): 1,924 to 5,153 s each on 4 vCPUs (AMD EPYC, Intel Xeon).", "r²SCAN relaxation, 127 runs (162 atoms): 104 to 951 s each on 16 vCPUs (AMD EPYC, Intel Xeon).", "HSE06 single point, 4 runs (162 atoms): 453 to 1,264 s each on 16 vCPUs (AMD EPYC, Intel Xeon)."]}